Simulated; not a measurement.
{"formula": "ScWMo2", "space_group": "Imm2", "property": "orbital make-up of the electronic states", "method": {"name": "r²SCAN, with Löwdin's projections of the states", "program": "our DFT code", "known_error": "In our tests on 61 crystals, our DFT code and VASP agreed within 0.05 eV on a centre and 1 point on a share nine times in ten, but another choice of orbitals often changes a share by 10 to 60% of itself, and typically moves a centre by 0.1 eV, or by 0.3 for an early metal's d and 0.7 for a metal's p."}, "notes": ["Our DFT code projects the states on free atoms' orbitals, made orthogonal by Löwdin's method, and our own script averages over energy, so counts and shares are approximate.", "A shell's centre is the mean energy of the middle 80% of its filled states, over all its element's atoms, and its marks are the means around their 10% and 90% points. Its count includes its share of the bonds, so a formally empty shell has one too.", "Energies are from the Fermi level, and states are counted down to −17 eV. A shell may have gaps between its marks, so its centre is a mean and needn't be a level. Weight in a distant band can pull a mark far out, and the centre too.", "Densities of states are of both spins, and are converged to about 5%, except beside narrow peaks and in dips. Those at the Fermi level are averaged over about 0.1 eV, so beside a steep edge they take in its tail.", "The rest of the states lies in shells that aren't named, such as most elements' outer s, or in no orbital, as between the atoms. Most metals' empty p shells aren't projected on, so their neighbours' counts and shares take in part of that weight.", "The d shell of Sc is wide enough to take in part of the neighbours' states, so its weight in the filled states and at the Fermi level can be too high.", "These states are calculated without spin–orbit coupling, which would split W 5d."], "structure": {"cell": {"a": 3.166, "b": 4.586, "c": 9.179}, "sites": [["Sc", "2a", 0, 0, 0], ["W", "2b", 0, 0.5, 0.2335], ["Mo", "2a", 0, 0, 0.4965], ["Mo", "2b", 0, 0.5, 0.7616]], "relaxed_in": "r²SCAN", "starting_structure": "a calculated one from the Alexandria database"}, "values": {"filled_shells": {"Sc 3d": {"electrons_per_atom": 1.9, "centre_eV": -1.71, "lower_mark_eV": -3.7, "upper_mark_eV": -0.3}, "W 5d": {"electrons_per_atom": 4.9, "centre_eV": -2.17, "lower_mark_eV": -3.8, "upper_mark_eV": -0.6}, "Mo 4d": {"electrons_per_atom": 5.3, "centre_eV": -2.08, "lower_mark_eV": -3.8, "upper_mark_eV": -0.5}}, "states_at_the_fermi_level_per_eV_per_atom": 0.79, "mean_states_per_eV_per_atom_in_ranges_from_the_fermi_level": {"−1.5 to 0 eV": 1.17, "−0.3 to 0 eV": 0.87, "0 to 0.3 eV": 0.73, "0 to 1.5 eV": 0.58}, "shares_at_the_fermi_level_percent": {"Mo 4d": 49, "Sc 3d": 18, "W 5d": 18, "the rest": 15}, "states_at_the_fermi_level_per_eV_per_atom_of_its_element": {"Sc 3d": 0.57, "W 5d": 0.56, "Mo 4d": 0.77}}, "ground_state": {"method": "r²SCAN", "program": "our DFT code", "energy_above_hull_meV_per_atom": 122, "magnetic_order": "none"}, "notes_on_the_results": {"notes": ["Within 1.5 eV of the Fermi level the density of states, per eV and atom and averaged over about 0.1 eV, is highest (1.51) at the lower end of that range. Within 1.5 eV of the Fermi level it is lowest (0.48) at +0.50 eV."]}, "run_times": {"this_property": ["Our DFT code, r²SCAN single point with density of states (4 atoms, 12×12×12 k-mesh, 22×22×22 k-mesh for the density of states): 70 s on 16 vCPUs (Intel Xeon)."]}}